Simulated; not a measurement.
{"series": "Exchange of Me in MMe2(OiPr) with H2O, in the gas", "what_changes": "the central atom, M", "about": "These values are gathered from the members' own records, and the series may have further members that aren't given here. A pair of members is compared in the methods that have both. The methods disagree on it if two put it in opposite orders, each by more than any stated margin, and it's otherwise too close to tell if one is within that margin. Signs are counted likewise. A percentage is null where the mean size is within the margin. Agreement between methods doesn't show that they're right.", "quantities": [{"quantity": "the reaction's enthalpy at 298 K, in kJ/mol", "methods_and_checks": ["Single points, in Gaussian bases, on PBE0-D3(BJ) structures, with shared vibrational and spin–orbit terms. CCSD(T) is in a triple-zeta basis, with MP2's correction to quadruple zeta. A member may never have been made. The check that follows covers only the members that are marked as within it. On 30 measured exchange enthalpies (nearly all the mean, per ligand, of replacing all of a centre's halides, methyls or hydrides with HF or water), ωB97M-V is off by a mean of 5 kJ/mol (11%), and passes the marks that were set beforehand."], "members": [{"member": "AlMe2(OiPr)", "ωB97M-V": -137.3, "PBE0-D3(BJ)": -131.5, "r²SCAN-D4": -142.0, "ωB97M(2)": -138.1, "CCSD(T)": -140.3}, {"member": "GaMe2(OiPr)", "ωB97M-V": -69.2, "PBE0-D3(BJ)": -66.6, "r²SCAN-D4": -75.8, "ωB97M(2)": -73.1, "CCSD(T)": -71.0}, {"member": "InMe2(OiPr)", "ωB97M-V": -52.6, "PBE0-D3(BJ)": -49.7, "r²SCAN-D4": -61.1, "ωB97M(2)": -55.8, "CCSD(T)": -52.1}], "agreement": {"margin": 4.0, "all methods": {"on_each_member's_sign": {"agree": 3, "disagree": 0}, "on_each_pair's_order": {"agree": 3, "disagree": 0}}, "PBE0-D3(BJ) against ωB97M-V": {"on_each_member's_sign": {"agree": 3, "disagree": 0}, "on_each_pair's_order": {"agree": 3, "disagree": 0}, "mean_difference": 3.77, "mean_absolute_difference_as_percent_of_the_mean_size": 4.4, "mean_absolute_difference_in_changes_between_members_as_percent_of_their_mean_size": 3.8}, "r²SCAN-D4 against ωB97M-V": {"on_each_member's_sign": {"agree": 3, "disagree": 0}, "on_each_pair's_order": {"agree": 3, "disagree": 0}, "mean_difference": -6.6, "mean_absolute_difference_as_percent_of_the_mean_size": 7.6, "mean_absolute_difference_in_changes_between_members_as_percent_of_their_mean_size": 4.5}, "ωB97M(2) against ωB97M-V": {"on_each_member's_sign": {"agree": 3, "disagree": 0}, "on_each_pair's_order": {"agree": 3, "disagree": 0}, "mean_difference": -2.63, "mean_absolute_difference_as_percent_of_the_mean_size": 3.0, "mean_absolute_difference_in_changes_between_members_as_percent_of_their_mean_size": 3.7}, "CCSD(T) against ωB97M-V": {"on_each_member's_sign": {"agree": 3, "disagree": 0}, "on_each_pair's_order": {"agree": 3, "disagree": 0}, "mean_difference": -1.43, "mean_absolute_difference_as_percent_of_the_mean_size": 2.0, "mean_absolute_difference_in_changes_between_members_as_percent_of_their_mean_size": 4.1}}}, {"quantity": "the saddle point's enthalpy over the separate reactants at 298 K, in kJ/mol", "methods_and_checks": ["Single points, in Gaussian bases, on PBE0-D3(BJ) structures, with shared vibrational and spin–orbit terms. CCSD(T) is in a triple-zeta basis, with MP2's correction to quadruple zeta. A member may never have been made. The check that follows covers only the members that are marked as within it. A check on 9 measured activation energies (of β-hydride elimination from alkyls of B, Al and Ga, and of the decay of SiH4, Si2H6 and GeH4) missed its marks, as only 5 gave a saddle in PBE0. With ωB97M-V added for such saddles, 9 of the same cases give one, and ωB97M-V is off by a mean of 10 kJ/mol (6.3%), and most on Si2H6, whose saddle lies under its products. Its changes between like molecules are 83% off, and too few are clear for a verdict. Any complex of the two reactants isn't calculated here. Where a Lewis acid meets a base such as NH3 or H2O, the barrier from their complex can be higher by 100 kJ/mol or more."], "members": [{"member": "AlMe2(OiPr)", "note": "The saddle lies below the separate reactants, which first bind to each other.", "ωB97M-V": -5.9, "PBE0-D3(BJ)": -15.4, "r²SCAN-D4": -25.8, "ωB97M(2)": -0.9, "CCSD(T)": -2.4}, {"member": "GaMe2(OiPr)", "ωB97M-V": 63.6, "PBE0-D3(BJ)": 54.5, "r²SCAN-D4": 43.3, "ωB97M(2)": 66.0, "CCSD(T)": 67.1}, {"member": "InMe2(OiPr)", "ωB97M-V": 58.0, "PBE0-D3(BJ)": 51.5, "r²SCAN-D4": 38.7, "ωB97M(2)": 60.1, "CCSD(T)": 63.3}], "agreement": {"margin": 4.0, "all methods": {"on_each_member's_sign": {"agree": 2, "disagree": 0, "too_close_to_tell": 1}, "on_each_pair's_order": {"agree": 2, "disagree": 0, "too_close_to_tell": 1}}, "PBE0-D3(BJ) against ωB97M-V": {"on_each_member's_sign": {"agree": 3, "disagree": 0}, "on_each_pair's_order": {"agree": 2, "disagree": 0, "too_close_to_tell": 1}, "mean_difference": -8.37, "mean_absolute_difference_as_percent_of_the_mean_size": 19.7, "mean_absolute_difference_in_changes_between_members_as_percent_of_their_mean_size": 4.3}, "r²SCAN-D4 against ωB97M-V": {"on_each_member's_sign": {"agree": 3, "disagree": 0}, "on_each_pair's_order": {"agree": 3, "disagree": 0}, "mean_difference": -19.8, "mean_absolute_difference_as_percent_of_the_mean_size": 46.7, "mean_absolute_difference_in_changes_between_members_as_percent_of_their_mean_size": 1.4}, "ωB97M(2) against ωB97M-V": {"on_each_member's_sign": {"agree": 2, "disagree": 0, "too_close_to_tell": 1}, "on_each_pair's_order": {"agree": 3, "disagree": 0}, "mean_difference": 3.17, "mean_absolute_difference_as_percent_of_the_mean_size": 7.5, "mean_absolute_difference_in_changes_between_members_as_percent_of_their_mean_size": 4.2}, "CCSD(T) against ωB97M-V": {"on_each_member's_sign": {"agree": 2, "disagree": 0, "too_close_to_tell": 1}, "on_each_pair's_order": {"agree": 2, "disagree": 0, "too_close_to_tell": 1}, "mean_difference": 4.1, "mean_absolute_difference_as_percent_of_the_mean_size": 9.6, "mean_absolute_difference_in_changes_between_members_as_percent_of_their_mean_size": 2.6}}}]}